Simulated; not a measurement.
{"formula": "C24H22Cu2I2N4", "space_group": "P-1", "property": "spin–orbit splittings at the band edges", "method": {"name": "r²SCAN with spin–orbit coupling", "program": "dft", "known_error": "In our tests on 11 semiconductors with no atom heavier than tellurium, r²SCAN's split-off energies were typically 5% under the measured ones (in Carrier and Wei, arXiv:cond-mat/0403409), while its gaps are usually too narrow, and its spin splittings have had only one test against measurement (Sakano et al., arXiv:1205.3005)."}, "notes": ["The bands, and so the gap, were made self-consistent with spin–orbit coupling, with no atom moved.", "The crystal has an inversion, which with time reversal keeps every level twofold, so no band's spins are split.", "Coordinates of k are in the reciprocal axes of the conventional cell.", "The remaining notes are on the crystal's structure and ground state.", "r²SCAN binds monovalent Cu in halides too weakly against divalent Cu and the metal, by 0.3 to 0.5 eV for each Cu atom in our tests against measurement. So it makes the real CuCl, CuBr and CuI unstable, and halides with less Cu too stable.", "r²SCAN+rVV10 puts Cu's and Ag's filled d levels too high, so such a compound's gap is typically 0.6 to 1.1 eV too narrow, and can close."], "structure": {"cell": {"a": 6.899, "b": 8.633, "c": 10.395, "alpha": 66.49, "beta": 86.43, "gamma": 78.12}, "sites": [["N", "2i", 0.1855, 0.2805, 0.256], ["N", "2i", 0.2244, 0.5426, 0.1098], ["H", "2i", 0.0506, 0.6283, 0.3217], ["H", "2i", 0.0629, 0.4113, 0.4365], ["H", "2i", 0.095, 0.8051, 0.0126], ["H", "2i", 0.2454, 0.0143, 0.155], ["H", "2i", 0.2214, 0.7503, 0.4357], ["H", "2i", 0.3504, 0.7481, 0.9799], ["H", "2i", 0.2947, 0.6129, 0.8157], ["H", "2i", 0.3126, 0.0794, 0.901], ["H", "2i", 0.2792, 0.7499, 0.1455], ["H", "2i", 0.3295, 0.3728, 0.7355], ["H", "2i", 0.4854, 0.2518, 0.4409], ["Cu", "2i", 0.0793, 0.104, 0.4089], ["C", "2i", 0.1463, 0.5003, 0.359], ["C", "2i", 0.1848, 0.4402, 0.2428], ["C", "2i", 0.2365, 0.7229, 0.0587], ["C", "2i", 0.2298, 0.278, 0.125], ["C", "2i", 0.25, 0.444, 0.0307], ["C", "2i", 0.2558, 0.143, 0.0809], ["C", "2i", 0.2843, 0.4836, 0.8889], ["C", "2i", 0.2922, 0.1809, 0.9398], ["C", "2i", 0.3027, 0.3487, 0.8451], ["C", "2i", 0.3319, 0.5013, 0.4292], ["C", "2i", 0.3437, 0.6398, 0.4637], ["C", "2i", 0.4906, 0.3613, 0.4662], ["I", "2i", 0.2003, 0.0081, 0.6601]], "relaxed_in": "r²SCAN+rVV10", "starting_structure": "a measured one from the Crystallography Open Database"}, "values": {"r²SCAN_gap_without_the_coupling_eV": 2.17, "r²SCAN_gap_with_the_coupling_eV": 2.15, "valence_top_at": "zone-boundary point k = (0, 0.5, 0)", "conduction_bottom_at": "zone-boundary point k = (0.5, 0.5, 0.5)", "valence_spin_splitting_meV": 0, "valence_spin_splitting_coefficient_α_eV_Å": 0, "conduction_spin_splitting_meV": 0, "conduction_spin_splitting_coefficient_α_eV_Å": 0}, "ground_state": {"method": "r²SCAN+rVV10", "program": "dft", "energy_above_hull_meV_per_atom": 158, "magnetic_order": "none"}, "notes_on_the_results": {"notes": ["Without the coupling, neither edge is a threefold level that lies clear of the other bands, so no split-off energy is given.", "The remaining notes are on the crystal's structure and ground state.", "Its volume ends 6% smaller than in the measured structure from which it began. The calculation leaves out thermal and zero-point expansion."]}, "run_times": {"this_property": ["r²SCAN single point, 2 runs (54 atoms): 12 s (24 k-points) and 21 s (72 k-points) on 16 vCPUs (AMD EPYC).", "r²SCAN single point with band energies, 3 runs (54 atoms, 24 k-points): from 14 s (bands at 15 k-points) to 29 s (bands at 69 k-points) on 16 vCPUs (AMD EPYC), summing to 71 s.", "r²SCAN+SOC single point with band energies (54 atoms, 24 k-points, with a search for the band edges over many further k-points): 34 s on 16 vCPUs (AMD EPYC).", "Together these used 37 vCPU-minutes."]}}